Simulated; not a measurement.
{"property": "formation energy and charge levels of a defect in a 2D semiconductor or insulator", "host": "monolayer TiS₃ (ZrSe₃ type)", "formula": "TiS3", "defect": "Ti on an outer site of S", "symbol": "Ti_S", "series": ["Atoms on an outer site of S, in monolayer TiS₃, with what is put in changing", "Monolayers with Ti on the site of an anion, with the host changing"], "method": "Plane-wave PAW DFT in our DFT code, on a free-standing monolayer that repeats only in its plane, with no symmetry and no vibrations. r²SCAN+rVV10 made 96 rough relaxations in a cell of 64 sites at one k-point, from different sites, remade bonds, random moves and net spins, and from the lowest neutral shapes among 120 relaxations in the learned potential PET-MAD and in another. r²SCAN+rVV10 relaxed the lowest few at each charge in the main cell of 192 sites at Γ, and HSE06, which has no dispersion here, relaxed the lowest few of those, and each charge's shape at the next. r²SCAN+rVV10 also tried HSE06's lowest. rev-vdW-DF2 relaxed only r²SCAN+rVV10's lowest, or failing that HSE06's. Each of these three functionals has its own lattice, which is held. Forces were brought under 0.025 eV/Å. The charges from −2 to +2 were tried. The screened hybrid is a single point on HSE06's structure. It is r²SCAN with a share of exact exchange that follows the sheet's calculated screening, from 8% at short range to 100% at long range. Spin–orbit coupling is only in the values that name it, which are single points with any moment along the normal. Each listed charge's lowest state in the main cell was tested by our DFT code's search for lower electronic states. A charged cell is corrected to a lone defect by our own form of the dielectric-slab correction (after Komsa and others, Phys. Rev. X 4, 031044), with r²SCAN+rVV10's static polarisabilities and the far atoms' potentials.", "lab_check_and_known_error": "This kind missed its lab check for levels, sites and ionisation energies, and passed it for the type of doping. The levels were measured by tunnelling in Mo and W dichalcogenides on substrates, while these sheets are free, and are themselves uncertain by 0.1 to 0.35 eV. With spin–orbit shifts added, HSE06's one-electron levels missed 21 measured depths by 0.30 eV on average (14% of the gap, against a mark of 10%), mostly by being shallower, and ordered 87% of clearly different pairs rightly. Its charge transition levels missed 12 by 0.29 eV (15%), the screened hybrid's by 0.27 (14%), and both ordered only 55% rightly. HSE06 had the measured type of doping in 24 of 26 cases, and the site, shape or spin in 10 of 14, some of them measured on thicker crystals, and two hosts' ionisation energies missed by 3% on average. Before doubtful measurements were set aside those were 25 of 29, 10 of 15 and, for three hosts, 6%. No formation energy was checked against a measurement. In r²SCAN+rVV10, and mostly in Mo and W dichalcogenides, a cell about twice as large moved formation energies and levels by 0.02 eV on average (under 1% of the mean energy or gap), though a shallow carrier's can move by 0.2. In that functional VASP repeated 49 formation energies to 0.02 eV on average (0.7% of their mean size), and 99 levels to under 0.01 eV (0.3% of the gap). In 59 cases from across this kind, a search with three times the starts found an HSE06 state that was over 0.1 eV lower (4% of a typical gap) at 10 of 195 charges, by up to 0.85 eV, though at none in a Mo or W dichalcogenide.", "definitions": "A defect counts as named while its guests stay near their sites and no other atom leaves its own by most of a bond. Other defects of the same atoms, such as swaps, weren't searched in full. Charge transition levels are thermodynamic, between the lowest shapes and spins found at each charge, and include the weakly screened energy of charging a sheet in vacuum. Of the band gaps, only the screened hybrid's and G₀W₀'s have that energy too, so a level just beyond another method's edge (a negative depth) can be inside a free sheet's gap. The screened hybrid's depths can be a few tenths of an eV too large, as its gap is mostly wider than G₀W₀'s and lacks spin–orbit coupling. A substrate or a dielectric would narrow the gap, and make donors and acceptors shallower. A carrier spreads over the cell if its mean weight on the outer half of the atoms is over 60% of that on all. A charge that is only such a carrier isn't counted, and a method that doesn't hold a charge has no value for its levels. A defect that is positive at mid-gap acts as a donor, and one that is negative as an acceptor, while a neutral one may still be a deep trap. There two charges are given where a level lies within 0.1 eV, and a neutral defect's spread carrier counts as given up. The screening length is 2π times the in-plane polarisability. One-electron levels are Kohn–Sham eigenvalues above that method's valence band, aligned by the far atoms with no charge correction. They're among the ten bands on either side of the last filled one, less those that spread over the cell. Without spin or spin–orbit coupling each holds two electrons. HSE06's solid reservoirs have r²SCAN+rVV10's cells, which are scaled to its own minimum unless they hold layers, chains or molecules. In a limit that is rich in one of the host's elements, the monolayer sets the other's, and no further compound is considered. A method in which the monolayer is unstable against its elements has no such limits. Heights count from the bent sheet, and nearest atoms are in Å from the defect's middle, with z along the normal. Moments are Hirshfeld's. A small v is a vacancy.", "notes": ["Ti_S(+1) has opposed moments in HSE06, which favours them, so it may be a broken-symmetry stand-in for the true spin state. Its largest moment is 0.7 μB there, and 0.7 in r²SCAN+rVV10.", "Ti_S(-1) has opposed moments in HSE06, which favours them, so it may be a broken-symmetry stand-in for the true spin state. Its largest moment is 0.6 μB there, and 0.5 in r²SCAN+rVV10.", "At the charge -2, HSE06 didn't hold a further electron at the defect, though a run held it with the same atoms as another defect."], "host_values": {"lattice_constants_Å": {"HSE06": [3.395, 5.007], "r²SCAN+rVV10": [3.401, 5.007], "rev-vdW-DF2": [3.396, 4.993]}, "bonds_in_HSE06_Å": {"S–S": [2.03], "Ti–S": [2.44, 2.47, 2.66]}, "band_gap_eV": {"HSE06": 1.09, "screened hybrid": 1.51, "r²SCAN+rVV10": 0.52, "rev-vdW-DF2": 0.3, "r²SCAN+rVV10 with spin–orbit coupling": 0.52, "G₀W₀ from r²SCAN, on HSE06's structure": 1.37}, "valence_band_from_the_vacuum_eV": {"HSE06": -5.76, "screened hybrid": -6.03, "r²SCAN+rVV10": -5.59, "rev-vdW-DF2": -5.58, "r²SCAN+rVV10 with spin–orbit coupling": -5.59}, "static_screening_length_in_r²SCAN+rVV10_Å": 69.6, "formation_energy_eV_per_formula_unit": {"HSE06": -4.48, "r²SCAN+rVV10": -4.47, "rev-vdW-DF2": -4.16}}, "formation_energy_when_neutral_eV": {"from hcp Ti and α-S": {"HSE06": -0.65, "r²SCAN+rVV10": -0.7, "rev-vdW-DF2": -0.66}, "Ti-rich": {"HSE06": -2.14, "r²SCAN+rVV10": -2.19, "rev-vdW-DF2": -2.05}, "S-rich": {"HSE06": 3.83, "r²SCAN+rVV10": 3.77, "rev-vdW-DF2": 3.5}}, "charge_with_the_Fermi_level_at_mid_gap": {"HSE06": "+1 or 0", "screened hybrid": "+1 or 0", "r²SCAN+rVV10": "+1 or 0", "rev-vdW-DF2": "+1 or 0"}, "charges_stable_within_the_gap": {"HSE06": [1, 0], "screened hybrid": [2, 1, 0, -1]}, "charge_transition_levels": [{"transition": "(+2/+1)", "from_the_vacuum_eV": {"HSE06": -5.78, "screened hybrid": -5.83, "r²SCAN+rVV10": -5.94, "rev-vdW-DF2": -6.15, "r²SCAN+rVV10 with spin–orbit coupling": -5.94}, "above_the_valence_band_eV": {"HSE06": -0.01, "screened hybrid": 0.2, "r²SCAN+rVV10": -0.35, "rev-vdW-DF2": -0.57, "r²SCAN+rVV10 with spin–orbit coupling": -0.35}, "below_the_conduction_band_eV": {"HSE06": 1.1, "screened hybrid": 1.31, "r²SCAN+rVV10": 0.87, "rev-vdW-DF2": 0.86, "r²SCAN+rVV10 with spin–orbit coupling": 0.87}}, {"transition": "(+1/0)", "from_the_vacuum_eV": {"HSE06": -5.16, "screened hybrid": -5.25, "r²SCAN+rVV10": -5.33, "rev-vdW-DF2": -5.5, "r²SCAN+rVV10 with spin–orbit coupling": -5.33}, "above_the_valence_band_eV": {"HSE06": 0.6, "screened hybrid": 0.77, "r²SCAN+rVV10": 0.26, "rev-vdW-DF2": 0.07, "r²SCAN+rVV10 with spin–orbit coupling": 0.25}, "below_the_conduction_band_eV": {"HSE06": 0.49, "screened hybrid": 0.73, "r²SCAN+rVV10": 0.26, "rev-vdW-DF2": 0.22, "r²SCAN+rVV10 with spin–orbit coupling": 0.27}}, {"transition": "(0/-1)", "caution": "Some of these results are doubtful; see the notes after them.", "from_the_vacuum_eV": {"HSE06": -4.64, "screened hybrid": -4.74, "r²SCAN+rVV10": -4.91, "rev-vdW-DF2": -5.11, "r²SCAN+rVV10 with spin–orbit coupling": -4.9}, "above_the_valence_band_eV": {"HSE06": 1.12, "screened hybrid": 1.28, "r²SCAN+rVV10": 0.68, "rev-vdW-DF2": 0.47, "r²SCAN+rVV10 with spin–orbit coupling": 0.68}, "below_the_conduction_band_eV": {"HSE06": -0.03, "screened hybrid": 0.22, "r²SCAN+rVV10": -0.16, "rev-vdW-DF2": -0.17, "r²SCAN+rVV10 with spin–orbit coupling": -0.16}, "notes_on_the_results": {"caution": ["The defect overlaps its images, so this value depends on the cell's size. In r²SCAN+rVV10 it moves by +0.24 eV from Γ to the zone's boundary."]}}], "agreement_of_the_methods": "HSE06, r²SCAN+rVV10 and rev-vdW-DF2 agree on the sign of the formation energy from the elements, and span 0.05 eV, or 7% of the largest. HSE06, screened hybrid, r²SCAN+rVV10 and rev-vdW-DF2 agree on its charge at mid-gap, though a level lies close to there. From the vacuum, the 4 functionals' (+2/+1) levels span 0.37 eV, or 34% of HSE06's gap. From the vacuum, the 4 functionals' (+1/0) levels span 0.34 eV, or 31% of HSE06's gap. From the vacuum, the 4 functionals' (0/-1) levels span 0.47 eV, or 43% of HSE06's gap.", "states": [{"charge": 2, "method": "HSE06", "net_spin_μB": 2, "structure": "One Ti lies 1.16 Å inwards and 0.80 Å sideways from a site of S, with 5 S at 2.34 (×2), 2.36, 2.48 and 2.53 Å and 5 Ti at 2.85 (×2), 3.14, 3.68 and 3.80 Å. Of the host's atoms, these have drawn apart: S–Ti from 2.66 to 3.17 Å, S–Ti from 2.66 to 3.19 Å and S–Ti from 2.47 to 3.21 Å.", "largest_moments_μB": ["Ti 0.88", "Ti 0.38", "Ti 0.31", "Ti 0.08", "S 0.05"], "Bader_charges_e": ["Ti +1.58"], "one_electron_levels_in_the_gap_eV": {"HSE06": ["0.98: up, empty, 70% on Ti, 30% on S", "0.93: down, empty, 70% on Ti, 30% on S"], "r²SCAN+rVV10 with spin–orbit coupling": ["0.01 (×2): filled", "0.38: empty"]}, "charge_correction_eV": 2.75, "nearest_atoms": ["Ti 0.01 0.40 1.66", "S 0.01 -1.59 2.87", "S 1.77 1.31 0.40", "S -1.76 1.34 0.41", "S -0.01 -1.16 -0.26", "S 0.34 2.41 3.15", "Ti -1.86 -1.73 1.28", "Ti 1.85 -1.74 1.26", "Ti 0.00 1.26 -1.37", "S 3.30 -0.48 2.76", "S -3.32 -0.46 2.76", "Ti 1.76 3.62 1.36"], "next_states_found": [{"higher_by_eV": {"HSE06": 0.01}, "net_spin_μB": 2, "structure": "One Ti lies 1.20 Å inwards and 0.82 Å sideways from a site of S, with 5 S at 2.34 (×3), 2.45 and 2.52 Å and 5 Ti at 2.86 (×2), 3.11 and 3.70 (×2) Å. Of the host's atoms, these have drawn apart: S–Ti from 2.66 to 3.18 Å (×2)."}, {"higher_by_eV": {"HSE06": 0.08}, "net_spin_μB": 0, "structure": "One Ti lies 1.12 Å inwards and 0.78 Å sideways from a site of S, with 5 S at 2.31, 2.33, 2.37, 2.49 and 2.51 Å and 4 Ti at 2.80, 2.82, 3.20 and 3.66 Å. Of the host's atoms, these have drawn apart: S–Ti from 2.66 to 3.13 Å, S–Ti from 2.66 to 3.22 Å and S–Ti from 2.47 to 3.37 Å. Its moments are opposed (a broken-symmetry state), so this isn't a true gap between multiplets."}]}, {"charge": 1, "method": "HSE06", "net_spin_μB": 1, "structure": "One Ti lies 1.26 Å inwards and 0.84 Å sideways from a site of S, with 5 S at 2.32 (×2), 2.34, 2.43 and 2.53 Å and 5 Ti at 2.83 (×2), 3.03 and 3.67 (×2) Å. Of the host's atoms, these have drawn apart: S–Ti from 2.66 to 3.12 Å and S–Ti from 2.66 to 3.15 Å.", "largest_moments_μB": ["Ti 0.71", "Ti -0.58", "Ti 0.40", "Ti 0.40"], "Bader_charges_e": ["Ti +1.57"], "one_electron_levels_in_the_gap_eV": {"HSE06": ["0.14: up, filled, 60% on Ti, 40% on S", "0.25: down, filled, 71% on Ti, 29% on S"], "r²SCAN+rVV10 with spin–orbit coupling": ["0.08: filled", "0.13: filled", "0.38: filled"]}, "charge_correction_eV": 0.68, "nearest_atoms": ["Ti 0.00 0.00 1.54", "S -0.01 -1.92 2.88", "S 1.82 0.88 0.39", "S -1.82 0.86 0.39", "S 0.00 -1.62 -0.28", "S -0.05 2.02 3.07", "Ti -1.85 -2.13 1.27", "Ti 1.84 -2.14 1.28", "Ti 0.00 0.82 -1.37", "S 3.32 -0.89 2.75", "S -3.34 -0.89 2.75", "Ti -1.77 3.19 1.31", "Ti 1.77 3.20 1.29", "S -0.01 3.22 -0.41"], "next_states_found": [{"higher_by_eV": {"HSE06": 0.2}, "net_spin_μB": 3, "structure": "One Ti lies 1.17 Å inwards and 0.80 Å sideways from a site of S, with 5 S at 2.34 (×3), 2.37 and 2.53 Å and 5 Ti at 2.84 (×2), 3.13 and 3.67 (×2) Å. Of the host's atoms, these have drawn apart: S–Ti from 2.66 to 3.17 Å (×2)."}, {"higher_by_eV": {"HSE06": 0.23}, "net_spin_μB": 1, "structure": "One Ti lies 1.17 Å inwards and 0.78 Å sideways from a site of S, with 5 S at 2.34 (×3), 2.37 and 2.51 Å and 5 Ti at 2.83 (×2), 3.13 and 3.68 (×2) Å. Of the host's atoms, these have drawn apart: S–Ti from 2.66 to 3.16 Å and S–Ti from 2.66 to 3.17 Å. Its moments are opposed (a broken-symmetry state), so this isn't a true gap between multiplets."}]}, {"charge": 0, "method": "HSE06", "net_spin_μB": 2, "structure": "One Ti lies 1.18 Å inwards and 0.78 Å sideways from a site of S, with 5 S at 2.33, 2.35 (×3) and 2.51 Å and 5 Ti at 2.85 (×2), 3.13 and 3.73 (×2) Å. Of the host's atoms, these have drawn together: S–S from 2.98 to 2.17 Å. Of the host's atoms, these have drawn apart: S–S from 2.03 to 2.48 Å, S–S from 2.03 to 2.66 Å and S–Ti from 2.66 to 3.25 Å (×2).", "largest_moments_μB": ["Ti 0.70", "Ti 0.44", "Ti 0.44", "Ti 0.12"], "Bader_charges_e": ["Ti +1.64"], "one_electron_levels_in_the_gap_eV": {"HSE06": ["0.03: up, filled, 55% on Ti, 45% on S", "0.97: up, empty, 70% on Ti, 30% on S", "0.94: down, empty, 70% on Ti, 30% on S"], "r²SCAN+rVV10 with spin–orbit coupling": ["0.10 (×2): filled", "0.40: empty"]}, "nearest_atoms": ["Ti 0.00 0.39 1.62", "S 0.00 -1.60 2.86", "S 0.00 2.39 2.81", "S -1.74 1.38 0.39", "S 1.74 1.38 0.39", "S 0.00 -1.22 -0.31", "Ti -1.84 -1.75 1.26", "Ti 1.84 -1.75 1.26", "Ti 0.00 1.31 -1.37", "S 3.29 -0.46 2.75", "S -3.29 -0.46 2.74", "Ti -1.65 3.73 1.39", "Ti 1.65 3.73 1.39"], "next_states_found": [{"higher_by_eV": {"HSE06": 0.06}, "net_spin_μB": 0, "structure": "One Ti lies 1.16 Å inwards and 0.75 Å sideways from a site of S, with 5 S at 2.33 (×2), 2.35 (×2) and 2.49 Å and 5 Ti at 2.80 (×2), 3.17 and 3.76 (×2) Å. Of the host's atoms, these have drawn together: S–S from 2.98 to 2.18 Å. Of the host's atoms, these have drawn apart: S–S from 2.03 to 2.48 Å, S–S from 2.03 to 2.67 Å and S–Ti from 2.66 to 3.19 Å (×2). Its moments are opposed (a broken-symmetry state), so this isn't a true gap between multiplets."}, {"higher_by_eV": {"HSE06": 0.15}, "net_spin_μB": 2, "structure": "One Ti lies 1.26 Å inwards and 0.82 Å sideways from a site of S, with 5 S at 2.32 (×2), 2.34, 2.43 and 2.54 Å and 5 Ti at 2.82 (×2), 3.03 and 3.67 (×2) Å. Of the host's atoms, these have drawn apart: S–Ti from 2.66 to 3.11 Å and S–Ti from 2.66 to 3.12 Å. Its moments are opposed (a broken-symmetry state), so this isn't a true gap between multiplets."}]}, {"charge": -1, "method": "HSE06", "net_spin_μB": 1, "structure": "One Ti lies 1.19 Å inwards and 0.81 Å sideways from a site of S, with 5 S at 2.33 (×3), 2.34 and 2.53 Å and 5 Ti at 2.80 (×2), 3.08, 3.66 and 3.72 Å. Of the host's atoms, these have drawn together: S–S from 2.98 to 2.17 Å. Of the host's atoms, these have drawn apart: S–S from 2.03 to 2.50 Å, S–S from 2.03 to 2.66 Å and S–Ti from 2.66 to 3.27 Å.", "largest_moments_μB": ["Ti 0.58", "Ti -0.54", "Ti 0.51", "Ti 0.49", "Ti -0.06", "Ti -0.05"], "Bader_charges_e": ["Ti +1.65"], "one_electron_levels_in_the_gap_eV": {"HSE06": ["0.23: up, filled, 64% on Ti, 36% on S", "0.31: down, filled, 71% on Ti, 29% on S"], "r²SCAN+rVV10 with spin–orbit coupling": ["0.16: filled", "0.20: filled", "0.40: filled"]}, "charge_correction_eV": 0.77, "nearest_atoms": ["Ti 0.05 0.40 1.61", "S -0.04 -1.54 2.89", "S 1.76 1.37 0.38", "S -0.02 2.38 2.83", "S -1.81 1.22 0.44", "S 0.00 -1.23 -0.32", "Ti -1.90 -1.57 1.23", "Ti 1.79 -1.78 1.29", "Ti -0.03 1.25 -1.36", "S 3.26 -0.45 2.74", "S -3.43 -0.43 2.77", "Ti 1.61 3.71 1.40", "Ti -1.69 3.69 1.42"]}], "lowest_neutral_shapes_of_the_search": [{"method": "r²SCAN+rVV10, roughly, in the small cell", "above_the_lowest_eV": 0.0, "net_spin_μB": 2, "structure": "One Ti lies 1.16 Å inwards and 0.81 Å sideways from a site of S, with 5 S at 2.32 (×3), 2.33 and 2.63 Å and 5 Ti at 2.83 (×2), 3.13 and 3.66 (×2) Å. Of the host's atoms, these have drawn together: S–S from 2.97 to 2.20 Å. Of the host's atoms, these have drawn apart: S–S from 2.04 to 2.50 Å and S–S from 2.04 to 2.65 Å."}, {"method": "r²SCAN+rVV10, roughly, in the small cell", "above_the_lowest_eV": 0.46, "net_spin_μB": 0, "structure": "One S lies 0.13 Å outwards and 1.12 Å sideways from a site of S, with 2 Ti at 2.19 and 2.59 Å. From it, that site's other neighbours are 1 S at 2.88 Å and 1 Ti at 3.69 Å. One Ti lies 0.94 Å inwards and 0.87 Å sideways from a site of S, with 6 S at 2.19, 2.33 (×2), 2.44, 2.64 and 2.67 Å and 4 Ti at 2.84, 3.04, 3.41 and 3.64 Å. Those two sites are 3.40 Å apart, in one plane of atoms. Of the host's atoms, these have drawn together: S–S from 2.97 to 2.19 Å and Ti–Ti from 4.03 to 3.65 Å. Of the host's atoms, these have drawn apart: S–S from 2.04 to 2.50 Å, S–S from 2.04 to 2.62 Å and S–Ti from 2.66 to 3.68 Å."}, {"method": "r²SCAN+rVV10, roughly, in the small cell", "above_the_lowest_eV": 0.47, "net_spin_μB": 0, "structure": "One Ti lies 1.23 Å inwards and 0.77 Å sideways from a site of S, with 5 S at 2.30, 2.33 (×2), 2.46 and 2.55 Å and 5 Ti at 2.79 (×2), 3.07 and 3.67 (×2) Å."}, {"method": "r²SCAN+rVV10, roughly, in the small cell", "above_the_lowest_eV": 0.88, "net_spin_μB": 2, "structure": "One S lies 0.19 Å outwards and 1.19 Å sideways from a site of S, with 2 Ti at 2.24 and 2.42 Å. From it, that site's other neighbours are 1 S at 3.01 Å and 1 Ti at 3.77 Å. One Ti lies 0.98 Å inwards and 0.79 Å sideways from a site of S, with 6 S at 2.24, 2.34, 2.40, 2.55, 2.58 and 2.61 Å and 4 Ti at 2.71, 3.01, 3.38 and 3.68 Å. Those two sites are 3.41 Å apart, in one plane of atoms. Of the host's atoms, these have drawn apart: S–Ti from 2.66 to 3.48 Å."}], "run_times": ["r²SCAN+rVV10 single point in our DFT code (64 atoms): 19 s on 4 vCPUs (AMD EPYC).", "r²SCAN+rVV10 rough relaxations of the search, up to eight in turn, in our DFT code, 18 runs (64 atoms): 99 to 2,377 s each on 4 vCPUs (AMD EPYC, Intel Xeon).", "relaxations with a learned potential, and not DFT (64 atoms): 15 s on one shared H100.", "relaxations with the learned potential PET-MAD, and not DFT (64 atoms): 129 s on 16 vCPUs (Intel Xeon).", "r²SCAN+rVV10 single point in our DFT code, 6 runs (192 atoms): 58 to 480 s each on 16 vCPUs (AMD EPYC, AMD EPYC 9R45, Intel Xeon, Intel Xeon 6975P-C).", "r²SCAN+rVV10 relaxation in our DFT code, 14 runs (192 atoms): 144 to 703 s each on 16 vCPUs (AMD EPYC, Intel Xeon).", "HSE06 single point in our DFT code (192 atoms): 14 s on one H200.", "HSE06 relaxation in our DFT code, 10 runs (192 atoms): 1,021 to 4,108 s each on 16 vCPUs (AMD EPYC, AMD EPYC 9755, Intel Xeon).", "HSE06 relaxation in our DFT code, 7 runs (192 atoms): 21 to 33 s each on one H200.", "HSE06 search for a lower electronic state in our DFT code, 4 runs (192 atoms): 1,264 to 1,983 s each on 32 vCPUs (AMD EPYC, AMD EPYC 9755, Intel Xeon).", "r²SCAN+rVV10 search for a lower electronic state in our DFT code, 4 runs (192 atoms): 462 to 1,070 s each on 16 vCPUs (AMD EPYC, AMD EPYC 9755, Intel Xeon).", "screened hybrid single point in our DFT code (192 atoms): 42 s on one H200.", "screened hybrid single point with a search for a lower electronic state in our DFT code, 3 runs (192 atoms): 2,961 to 4,700 s each on 32 vCPUs (AMD EPYC).", "rev-vdW-DF2 single point in our DFT code (192 atoms): 39 s on 16 vCPUs (AMD EPYC).", "rev-vdW-DF2 relaxation with a search for a lower electronic state in our DFT code, 4 runs (192 atoms): 254 to 548 s each on 16 vCPUs (AMD EPYC, AMD EPYC 9R45, Intel Xeon).", "r²SCAN+rVV10 spin–orbit single point in our DFT code (192 atoms): 20 s on one H200.", "r²SCAN+rVV10 spin–orbit single point with a search for a lower electronic state in our DFT code, 3 runs (192 atoms): 1,467 to 3,752 s each on 32 vCPUs (AMD EPYC 9755, Intel Xeon).", "HSE06 search for a lower electronic state in our DFT code, in which at least one calculation stopped for want of memory (192 atoms): 1,947 s on 16 vCPUs (AMD EPYC 9755).", "HSE06 search for a lower electronic state in our DFT code (192 atoms): 1,014 s on 60 vCPUs (Intel Xeon).", "screened hybrid single point with a search for a lower electronic state in our DFT code (192 atoms): 167 s on one H100.", "r²SCAN+rVV10 spin–orbit single point with a search for a lower electronic state in our DFT code (192 atoms): 60 s on one H100."]}